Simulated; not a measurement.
{"material": "amorphous SiO₂/largely crystalline HfO₂ with an oxide layer of 50% In and 50% Na", "family": "dipole layers between amorphous silica and largely crystalline hafnia", "design": {"dopant": "Na", "codopant": "In", "share": 50}, "added_cations_1e14_per_cm2": {"In": 3.63, "Na": 3.63}, "method": "Learned potentials made this structure. NEP89 quenched the two films, and PET-MAD relaxed them, and then, with every mass set to 25 u, melted the middle of the stack at 5000 K, held it at 3200 K for 4.5 ps, cooled it to 1400 K in 9 ps and then to 100 K, and relaxed it. r²SCAN at 500 eV (PAW, Γ point, dipole correction) then relaxed it for up to 12 steps, towards 0.12 eV/Å. Atoms tagged 0 stayed where the potentials put them, and those tagged 2 moved as one body. The undoped stacks' and crystalline oxides' values were calculated beforehand in the DFT code, with the same PAW files. A threshold shift is the vacuum step of a blank, which is the same stack with a layer of HfO₂, less this stack's.", "check_against_measurements": "This method missed its check: for six elements, differences between mean shifts were 0.32 V off, where 0.25 was allowed and predicting no change gives 0.44. That supports a large change's direction, and not its size. The other quantities are unchecked. No measured shift was compared for In. No measured shift was compared for Na.", "limits": "There is no silicon channel, gate metal or fixed charge, and the layer was put at the interface by hand. The potentials have no explicit long-range electrostatics. PET-MAD's energies favour large dipoles more than r²SCAN's do, so it probably exaggerates differences between layers. The slab's free faces can set its gap. The melt's height is fixed by an assumed volume for each oxide, which the added thickness mostly repeats.", "note": "This is one small glass. Its step scatters from glass to glass by 0.6 to 1.2 V, depending on the layer, so only the mean of many is a prediction. A state's shares are as the DFT code divides it among the atoms, and another division would give other shares.", "zero_of_the_shifts": "The blank only adds HfO₂ to HfO₂, which should shift nothing, yet its vacuum step lies 0.26 ± 0.05 V from that of the stack with no layer, for an unknown cause. So the zero of these shifts is unsure by about that much, and those from the blank were mostly more negative than the measured ones.", "threshold_shift_of_all_cells_V": {"mean": -0.918, "standard_error": 0.085, "cells": 128, "mean_from_the_stack_with_no_layer": -0.653}, "r2SCAN": {"vacuum_step_hafnia_less_silica_eV": -0.756, "slab_gap_eV": 3.571, "highest_filled_state_shares": {"Si": 0.0, "O": 0.96, "Hf": 0.03, "Na": 0.0, "In": 0.01}, "lowest_empty_state_shares": {"Si": 0.04, "O": 0.57, "Hf": 0.09, "Na": 0.03, "In": 0.27}, "threshold_shift_V": -0.937, "largest_force_left_eV_per_angstrom": 0.115, "dopants": {"In": {"effective_coordination_number": 4.4, "oxygen_bond_angstrom": 2.098, "share_of_its_oxygens_on_Si": 0.53, "share_of_its_oxygens_on_Hf": 0.53}, "Na": {"effective_coordination_number": 4.41, "oxygen_bond_angstrom": 2.41, "share_of_its_oxygens_on_Si": 0.53, "share_of_its_oxygens_on_Hf": 0.63}}, "Si_O_Si_bridges": 41, "oxygens_on_one_Si": 14, "O_O_bonds": 0}, "structure_from_the_learned_potentials": {"cell_angstrom": [10.5, 10.5, 29.0], "elements": "Si O O O O O Si O O O O O Si Si O Si O O O Si O O O Si O Si Si Si O O Si Si O Si Si Si O O O Si Si O Si O O Si O O O O O Si O Si O O O O Si O Si O Si O O O O O O O O O O O O O O O Hf Hf O O O O O Hf Hf Hf Hf O O O O O O O Hf O Hf Hf O Hf O Hf Hf O O O O O Hf O O O O O O Hf O O O Hf O O Hf Hf O Hf O O Hf O Hf Hf O Hf O O O O O O Hf Hf Na O O In Na O Na O In O O In In Na O O", "tags": "1101111100111111100001001000011101100010000010000010101010100010111001111112221212212121112122112122222122211121121221121211111222122122111222111111111111111111", "positions_angstrom": [[9.789, 0.924, 11.932], [10.028, 6.492, 11.223], [5.498, 1.942, 8.056], [2.693, 8.998, 13.536], [9.033, 2.239, 12.662], [3.603, 7.59, 10.388], [2.477, 6.743, 9.678], [10.208, 0.554, 15.33], [8.62, 5.064, 6.956], [3.021, 6.167, 8.262], [3.326, 1.704, 12.53], [8.248, 4.728, 12.057], [4.811, 8.549, 10.91], [9.388, 3.838, 12.828], [3.676, 6.411, 13.926], [7.247, 6.014, 16.037], [5.031, 8.114, 12.482], [2.45, 4.68, 6.053], [6.457, 4.384, 8.285], [3.416, 8.642, 6.517], [3.221, 0.674, 7.696], [8.191, 5.808, 9.535], [1.993, 8.897, 7.313], [6.089, 3.212, 7.233], [0.246, 4.085, 11.922], [8.752, 9.887, 7.578], [2.376, 6.126, 6.747], [6.188, 8.374, 8.068], [5.011, 3.895, 6.23], [3.834, 1.875, 10.169], [2.304, 5.545, 14.178], [4.446, 1.11, 11.5], [9.232, 0.253, 6.278], [8.448, 6.096, 11.109], [0.769, 5.624, 11.727], [0.744, 7.982, 7.839], [3.233, 3.182, 8.048], [9.786, 8.64, 7.75], [1.144, 7.628, 9.365], [7.53, 5.58, 8.072], [8.826, 3.444, 6.857], [0.48, 1.343, 7.896], [0.002, 1.269, 6.336], [3.533, 9.895, 5.486], [1.983, 5.521, 10.644], [3.462, 3.5, 6.449], [7.404, 2.807, 6.386], [4.726, 8.61, 7.45], [8.807, 0.345, 8.897], [3.287, 2.171, 5.542], [4.601, 8.496, 15.22], [3.953, 1.818, 8.597], [0.675, 0.536, 12.606], [2.821, 0.724, 6.089], [2.526, 3.995, 13.64], [9.991, 2.781, 5.929], [5.9, 1.524, 11.954], [9.069, 2.975, 8.399], [3.981, 8.053, 13.795], [6.768, 6.92, 7.65], [9.789, 1.638, 8.956], [0.836, 6.633, 6.909], [3.213, 2.546, 13.936], [7.237, 9.408, 7.404], [4.292, 10.081, 11.035], [10.272, 1.638, 10.49], [1.244, 6.206, 13.13], [3.229, 7.18, 5.836], [1.272, 0.677, 5.575], [7.605, 7.283, 11.722], [1.508, 9.252, 16.134], [5.953, 8.497, 9.71], [3.29, 6.964, 17.918], [6.986, 7.439, 16.868], [2.867, 0.288, 18.318], [10.267, 5.357, 23.464], [2.21, 5.363, 23.504], [7.778, 3.614, 21.696], [2.818, 8.831, 17.589], [1.062, 0.107, 23.084], [1.193, 4.726, 18.53], [10.304, 3.606, 21.507], [2.211, 8.856, 23.504], [4.164, 3.291, 17.524], [5.011, 5.369, 23.445], [1.19, 0.226, 19.509], [3.642, 8.861, 21.969], [10.144, 3.51, 19.263], [6.128, 9.421, 16.211], [1.479, 8.828, 19.086], [5.013, 1.868, 23.447], [9.762, 3.261, 17.351], [10.304, 7.108, 21.508], [5.052, 7.113, 21.487], [3.863, 1.97, 19.93], [1.758, 5.59, 15.662], [8.895, 5.364, 21.992], [4.689, 2.943, 14.426], [8.894, 1.864, 21.991], [1.062, 7.109, 23.086], [7.78, 7.116, 21.696], [6.302, 0.117, 23.079], [5.011, 8.866, 23.443], [1.433, 10.369, 14.346], [1.063, 3.608, 23.086], [2.524, 0.109, 21.686], [5.051, 3.612, 21.491], [7.348, 2.193, 15.053], [9.083, 5.312, 19.735], [3.729, 5.279, 19.874], [6.304, 3.615, 23.078], [10.021, 7.488, 17.596], [8.019, 9.914, 17.122], [7.451, 5.366, 23.508], [10.202, 0.143, 18.244], [2.526, 3.612, 21.689], [10.267, 8.865, 23.463], [9.921, 9.238, 16.485], [9.756, 8.466, 14.706], [2.213, 1.858, 23.503], [7.424, 6.408, 14.493], [6.304, 7.116, 23.076], [8.958, 1.907, 19.878], [2.392, 1.532, 14.869], [4.699, 7.029, 19.286], [5.574, 2.754, 16.15], [3.966, 8.865, 19.982], [3.643, 1.861, 21.972], [7.454, 1.868, 23.514], [7.776, 0.118, 21.697], [2.934, 3.6, 18.988], [7.451, 8.868, 23.509], [3.642, 5.364, 21.971], [4.71, 0.214, 19.287], [2.523, 7.111, 21.684], [8.894, 8.867, 21.99], [6.494, 0.968, 19.0], [1.3, 2.307, 19.444], [4.979, 9.066, 17.904], [5.05, 0.114, 21.49], [10.271, 1.858, 23.46], [10.302, 0.105, 21.504], [8.265, 6.902, 18.672], [8.277, 0.125, 19.021], [5.864, 5.065, 13.566], [6.46, 6.189, 19.126], [6.255, 4.721, 16.134], [7.215, 0.922, 13.376], [1.838, 2.747, 11.036], [8.534, 5.543, 16.963], [6.388, 3.815, 19.666], [8.624, 10.345, 12.126], [0.097, 5.486, 16.75], [8.419, 8.751, 19.753], [5.422, 0.773, 16.415], [9.333, 2.377, 15.59], [8.148, 8.138, 13.49], [1.171, 6.75, 19.652], [6.965, 9.632, 14.348], [9.672, 4.066, 14.386]]}, "structure_after_r2SCAN": {"cell_angstrom": [10.5, 10.5, 29.0], "elements": "Si O O O O O Si O O O O O Si Si O Si O O O Si O O O Si O Si Si Si O O Si Si O Si Si Si O O O Si Si O Si O O Si O O O O O Si O Si O O O O Si O Si O Si O O O O O O O O O O O O O O O Hf Hf O O O O O Hf Hf Hf Hf O O O O O O O Hf O Hf Hf O Hf O Hf Hf O O O O O Hf O O O O O O Hf O O O Hf O O Hf Hf O Hf O O Hf O Hf Hf O Hf O O O O O O Hf Hf Na O O In Na O Na O In O O In In Na O O", "tags": "1101111100111111100001001000011101100010000010000010101010100010111001111112221212212121112122112122222122211121121221121211111222122122111222111111111111111111", "positions_angstrom": [[9.929, 0.946, 11.908], [10.135, 6.461, 11.219], [5.498, 1.942, 8.056], [2.872, 9.028, 13.487], [9.12, 2.242, 12.609], [3.652, 7.606, 10.387], [2.51, 6.763, 9.674], [10.441, 0.59, 15.314], [8.62, 5.064, 6.956], [3.021, 6.167, 8.262], [3.524, 1.646, 12.552], [8.338, 4.728, 12.016], [4.873, 8.541, 10.9], [9.479, 3.842, 12.79], [3.844, 6.448, 13.903], [7.568, 6.055, 15.94], [5.163, 8.113, 12.45], [2.45, 4.68, 6.053], [6.457, 4.384, 8.285], [3.416, 8.642, 6.517], [3.221, 0.674, 7.696], [8.231, 5.81, 9.52], [1.993, 8.897, 7.313], [6.089, 3.212, 7.233], [0.345, 4.059, 11.889], [8.752, 9.887, 7.578], [2.376, 6.126, 6.747], [6.188, 8.374, 8.068], [5.011, 3.895, 6.23], [3.901, 1.871, 10.172], [2.505, 5.526, 14.113], [4.588, 1.089, 11.461], [9.232, 0.253, 6.278], [8.545, 6.108, 11.084], [0.878, 5.591, 11.717], [0.744, 7.982, 7.839], [3.233, 3.182, 8.048], [9.786, 8.64, 7.75], [1.173, 7.642, 9.364], [7.53, 5.58, 8.072], [8.826, 3.444, 6.857], [0.48, 1.343, 7.896], [0.002, 1.269, 6.336], [3.533, 9.895, 5.486], [2.07, 5.518, 10.621], [3.462, 3.5, 6.449], [7.404, 2.807, 6.386], [4.726, 8.61, 7.45], [8.807, 0.345, 8.897], [3.287, 2.171, 5.542], [4.797, 8.555, 15.197], [3.953, 1.818, 8.597], [0.853, 0.667, 12.555], [2.821, 0.724, 6.089], [2.763, 3.997, 13.524], [9.991, 2.781, 5.929], [6.072, 1.458, 11.858], [9.069, 2.975, 8.399], [4.147, 8.09, 13.787], [6.768, 6.92, 7.65], [9.789, 1.638, 8.956], [0.836, 6.633, 6.909], [3.411, 2.546, 13.915], [7.237, 9.408, 7.404], [4.364, 10.071, 10.991], [10.34, 1.645, 10.455], [1.397, 6.172, 13.108], [3.229, 7.18, 5.836], [1.272, 0.677, 5.575], [7.762, 7.334, 11.699], [1.81, 9.314, 16.077], [6.002, 8.478, 9.701], [3.66, 6.976, 17.82], [7.296, 7.461, 16.79], [3.256, 0.271, 18.232], [10.698, 5.344, 23.373], [2.641, 5.349, 23.412], [8.209, 3.601, 21.604], [3.209, 8.843, 17.446], [1.493, 0.094, 22.993], [1.594, 4.716, 18.509], [10.735, 3.593, 21.416], [2.642, 8.843, 23.412], [4.548, 3.336, 17.48], [5.442, 5.355, 23.354], [1.571, 0.197, 19.415], [4.073, 8.848, 21.878], [10.563, 3.492, 19.215], [6.458, 9.438, 16.144], [1.843, 8.82, 18.934], [5.444, 1.855, 23.356], [10.203, 3.319, 17.26], [10.735, 7.095, 21.416], [5.484, 7.1, 21.395], [4.27, 1.959, 19.839], [2.009, 5.492, 15.61], [9.326, 5.351, 21.9], [4.9, 2.918, 14.384], [9.325, 1.851, 21.9], [1.493, 7.096, 22.994], [8.211, 7.103, 21.604], [6.734, 0.103, 22.988], [5.442, 8.852, 23.352], [1.597, 10.393, 14.282], [1.494, 3.595, 22.995], [2.955, 0.095, 21.594], [5.482, 3.598, 21.399], [7.615, 2.214, 15.005], [9.483, 5.297, 19.643], [4.136, 5.277, 19.787], [6.735, 3.602, 22.987], [10.338, 7.436, 17.452], [8.352, 9.909, 17.048], [7.882, 5.353, 23.417], [10.563, 0.125, 18.149], [2.957, 3.598, 21.597], [10.698, 8.851, 23.372], [10.251, 9.221, 16.433], [10.192, 8.656, 14.529], [2.644, 1.844, 23.412], [7.841, 6.509, 14.424], [6.735, 7.103, 22.984], [9.369, 1.893, 19.779], [2.542, 1.581, 14.849], [5.069, 7.03, 19.182], [5.872, 2.796, 16.056], [4.341, 8.853, 19.89], [4.074, 1.848, 21.88], [7.885, 1.854, 23.422], [8.207, 0.104, 21.606], [3.321, 3.597, 18.948], [7.882, 8.854, 23.418], [4.073, 5.35, 21.88], [5.095, 0.206, 19.197], [2.954, 7.098, 21.593], [9.325, 8.854, 21.898], [6.887, 0.967, 18.936], [1.697, 2.272, 19.374], [5.364, 9.063, 17.833], [5.482, 0.101, 21.399], [10.702, 1.845, 23.368], [10.733, 0.091, 21.413], [8.615, 6.87, 18.614], [8.653, 0.108, 18.948], [6.071, 5.297, 13.556], [6.826, 6.164, 19.046], [6.535, 4.786, 15.924], [7.367, 0.945, 13.34], [1.909, 2.606, 11.156], [8.788, 5.512, 16.914], [6.802, 3.784, 19.57], [8.823, 10.313, 12.113], [0.374, 5.405, 16.73], [8.814, 8.73, 19.66], [5.756, 0.8, 16.369], [9.596, 2.404, 15.558], [8.521, 8.244, 13.383], [1.587, 6.759, 19.535], [7.207, 9.628, 14.263], [9.815, 4.083, 14.329]]}, "run_times": ["melt and quench of 2 cells with the learned potential PET-MAD, 64 runs (160 atoms): 1,886 to 6,805 s each on 4 vCPUs (AMD EPYC, Intel Xeon).", "r²SCAN relaxation, 128 runs (160 atoms): 115 to 591 s each on 16 vCPUs (AMD EPYC, Intel Xeon).", "HSE06 single point, 4 runs (160 atoms): 429 to 851 s each on 16 vCPUs (AMD EPYC, Intel Xeon)."]}